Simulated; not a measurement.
{"formula": "TlNpTiO6", "space_group": "P312", "property": "refractive index and optical absorption", "method": {"name": "r²SCAN by independent particles, moved to HSE06's gap, without excitons, local fields, phonons or spin–orbit coupling", "program": "dft", "known_error": "In our tests on 54 crystals with direct gaps over 1.2 eV, it missed the refractive index measured below the gap by 3% on average, while Abbe numbers were about a quarter too high, and absorption near the edge was often only half the measured."}, "notes": ["The onsets share the error of HSE06's gap. In our three tests on gaps that end in an empty f level, HSE06 without spin–orbit coupling lay 0 to 1.1 eV above the measured optical gap.", "Coordinates of k are in the reciprocal axes of the conventional cell.", "The remaining notes are on the crystal's structure and ground state.", "The ground state's two gaps alone don't show whether spin–orbit coupling has inverted the bands.", "Where empty 5f levels set the gap, that in r²SCAN can be far narrower than a hybrid functional's, and we haven't tested it against measurement.", "With spin–orbit coupling a gap in r²SCAN is usually too narrow, unless the bands are inverted, so it needn't be nearer the real one than the gap without."], "caution": "Some of these results are doubtful; see the notes after them.", "structure": {"cell": {"a": 5.394, "c": 5.994}, "sites": [["Tl", "1a", 0, 0, 0], ["Np", "1d", "1/3", "2/3", 0.5], ["Ti", "1f", "2/3", "1/3", 0.5], ["O", "6l", 0.3902, 0.0062, 0.3206]], "relaxed_in": "r²SCAN", "starting_structure": "a calculated one from the Alexandria database"}, "values": {"refractive_index_at_long_wavelengths": 2.24, "electronic_permittivity": 5.01, "refractive_index_at_589_nm": 2.42, "refractive_index_at_589_nm_by_polarisation": {"across c": 2.5, "along c": 2.27}, "birefringence_at_long_wavelengths": 0.19, "birefringence_at_589_nm": 0.222, "abbe_number": null, "onset_of_direct_absorption_at_1_per_μm_eV": 2.35, "onset_above_band_gap_eV": 0.06, "onset_of_direct_absorption_at_10_per_μm_eV": 3.08, "direct_absorption_at_589_nm_per_μm": 0, "efficiency_of_an_ideal_solar_cell_0.5_μm_thick_by_direct_absorption_percent": 13.5}, "ground_state": {"method": "r²SCAN", "program": "dft", "energy_above_hull_meV_per_atom": 112, "magnetic_order": "none"}, "notes_on_the_results": {"notes": ["Every transition is moved up by 1.24 eV, which makes the least direct gap 2.34 eV, as in HSE06. The band gap in HSE06 is 2.29 eV, and without phonons nothing is absorbed between the two.", "The transition across r²SCAN's least direct gap, at a point near k = (0.34, 0.33, 0.49), is weak: its Kane energy 2|p|²/m is 0.02 eV, as a mean over polarisations (0.03 across c and 0.00 along c). No transition at that point up to 3.0 eV higher has a mean Kane energy of 1 eV.", "The polarisations' onsets lie close together: their spread, from where one reaches 1 per μm to where all do, is 0.04 eV.", "Up to 9 eV, the mean ε₂, smoothed by 0.1 eV, has 6 peaks, of which the lowest in energy and the most prominent are 1.0 at 2.5 eV, 2.9 at 3.2 eV, 6.2 at 5.7 eV and 6.3 at 8.6 eV.", "The mean index doesn't rise from 656 nm to 486, where it is 2.37 and 2.37, so it has no Abbe number.", "Sunlight (AM1.5G) offers 9.1 mA/cm² above the band gap of 2.29 eV, of which a film 500 nm thick on a mirror, with no reflection at its front, absorbs 7.4 by direct transitions. With only the radiative loss of a perfect absorber with that gap, a film's efficiency would be 13.5%. That is as uncertain as the absorption near the edge.", "The shift exceeds the gap that it corrects, so the strength of the absorption near the edge is uncertain. With an empty 5f shell, the real absorption can begin far under HSE06's gap. UO₃'s begins about 1 eV under it (Wei et al., Chem. Sci. 16, 6744, 2025), and uranyl salts absorb from 2.5 eV (Skrodzki et al., Sci. Rep. 8, 11629, 2018), though our HSE06 gives UO₂F₂ a gap of 5.0 eV. If p, d or f levels of Tl and Np form a band edge, spin–orbit coupling mixes them, which can brighten a weak or forbidden transition, though not one that parity forbids. r²SCAN misplaces the f levels of Np, so the transitions from or to them are unreliable.", "Spin–orbit coupling, which is left out, narrows the least direct gap by 0.29 eV, and may move the onsets by as much. The absorption at 589 nm could then be much stronger. A solar cell's efficiency could be far from this one."]}, "run_times": {"this_property": ["HSE06 single point with band energies (9 atoms, 5×5×5 k-mesh, bands at 5 k-points): 69 s on 16 vCPUs (Intel Xeon).", "r²SCAN single point with independent-particle optics, 2 runs (9 atoms, 150 k-points): 26 s (1 k-point for the optics, 30 empty bands) and 21 min (49 empty bands, k·p interpolation between the k-points) on 4 vCPUs (Intel Xeon).", "Together these used 1.8 vCPU-hours."]}}